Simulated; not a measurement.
{"formula": "Ba3SbP", "space_group": "P2_1/c", "property": "band gap's change with temperature", "method": {"name": "the non-adiabatic theory of Allen, Heine and Cardona, with r²SCAN's electrons and harmonic phonons from displaced atoms in a supercell, and a learned potential's thermal expansion", "program": "VASP 6.6.1, with our DFT code for the Born charges, the electronic permittivity and the expansion's effect on the gap; UPET 0.3.1 for the learned potentials; phonopy 4.13.0 to test the phonons; and our own scripts for the force constants, the longest polar waves, Fröhlich's estimate and the expansion", "known_error": "In our tests on tetrahedral group IV, III–V and II–VI semiconductors, 12 slopes near 300 K were typically 12% off measurement, mostly too gentle, and 15 zero-point shifts 40% off (most against the values in Miglio et al., arXiv:2011.12765), mostly too large in size, but other crystals may err far more: in LiH the method missed nearly all of the gap's measured fall from 0 to 300 K."}, "notes": ["Each shift, and each change of the cell, is from the static crystal, whose atoms are at rest. A band edge's shift is positive upward in energy. The edges' wave vectors are the ground state's, and a real or warm crystal may order its valleys otherwise. Excitons, spin–orbit coupling and the phonons' anharmonicity are left out.", "The thermal expansion is by the quasi-harmonic approximation to first order, in the learned potential PET-OMAD, on a structure that the potential relaxed and DFT didn't. Its strains are put on the cell that is given, and DFT gives their effect on the gap.", "Such potentials' expansions are typically 10 to 20% off measurement, and sometimes far more, and they often err on which axis expands more.", "The phonons were calculated in one supercell, of 40 atoms and with one wave vector for its electrons, and interpolated to a mesh of 8×8×8, with a correction for longer polar waves.", "A broadening of the levels by 20 meV leaves the polar phonons' part of the slope unsure by about 20%, and usually too steep.", "With Sb, spin–orbit coupling can change an edge and its shift.", "The vibrations are calculated without rVV10, in the cell that was relaxed with it.", "Fröhlich's binding, αħω, is what the field of the polar phonons alone would give a carrier at its band edge, and is only for comparison. Its mass is the square of the mean of √m over directions and over the edge's bands, a polar phonon's energy from the edge.", "A band edge's k is in the reciprocal vectors of the cell that is given.", "The gap at 300 K is the ground state's gap without spin–orbit coupling plus the shift, so it has that gap's error.", "The remaining notes are on the crystal's structure and ground state.", "Without spin–orbit coupling, a narrow gap in r²SCAN+rVV10 of a compound of Sb, Te, Hg or Tl can be too wide as well as too narrow."], "caution": "Some of these results are doubtful; see the notes after them.", "values": {"slope_at_300_K_meV_per_K": -0.49, "zero_point_shift_meV": -117, "shift_at_300_K_meV": -216, "change_from_0_to_300_K_meV": -99, "band_gap_at_300_K_in_r²SCAN+rVV10_eV": 0.71, "by_vibrations_at_a_fixed_lattice": {"slope_at_300_K_meV_per_K": -0.59, "zero_point_shift_meV": -123, "shift_at_300_K_meV": -251}, "by_thermal_expansion": {"slope_at_300_K_meV_per_K": 0.11, "zero_point_shift_meV": 6, "shift_at_300_K_meV": 35}, "valence_edge_at_a_fixed_lattice": {"at": "the zone-boundary point k = (0.5, 0, 0)", "slope_at_300_K_meV_per_K": 0.4, "zero_point_shift_meV": 83, "shift_at_300_K_meV": 168}, "conduction_edge_at_a_fixed_lattice": {"at": "a point near k = (0.07, 0, −0.51)", "slope_at_300_K_meV_per_K": -0.2, "zero_point_shift_meV": -40, "shift_at_300_K_meV": -83}, "frohlich_coupling": {"hole": 3.3, "electron": 1.7}, "frohlich_binding_meV": {"hole": 70, "electron": 37}, "frohlich_mass_m_e": {"hole": 4.0, "electron": 1.1}, "mean_electronic_permittivity": 8.6, "mean_static_permittivity": 19.3, "mean_polar_phonon_meV": 21, "mean_phonon_meV": 12, "rms_displacement_along_one_axis_pm": {"P": {"0 K": 6.0, "300 K": 12.5}, "Sb": {"0 K": 4.3, "300 K": 12.0}, "Ba": {"0 K": 4.4, "300 K": 12.7}}, "volume_change_in_a_learned_potential_percent": {"0 K": 0.41, "300 K": 1.97}, "axes_change_at_300_K_in_a_learned_potential_percent": {"a": -0.06, "b": 0.43, "c": 1.69}}, "structure": {"cell": {"a": 9.634, "b": 8.948, "c": 9.319, "beta": 100.26}, "sites": [["Ba", "4e", 0.0464, 0.0005, 0.2192], ["Ba", "4e", 0.2602, 0.6109, 0.0783], ["Ba", "4e", 0.3718, 0.2082, 0.9793], ["Sb", "4e", 0.4062, 0.5654, 0.7628], ["P", "4e", 0.0636, 0.216, 0.5159]], "relaxed_in": "r²SCAN+rVV10", "starting_structure": "a calculated one from the Alexandria database"}, "ground_state": {"method": "r²SCAN+rVV10", "program": "our DFT code", "energy_above_hull_meV_per_atom": 29, "band_gap_eV": 0.93, "band_gap_with_spin_orbit_eV": 0.92, "magnetic_order": "none"}, "notes_on_the_results": {"notes": ["A second learned potential, PET-MAD, gives its own expansion, likewise of a structure that it relaxed, which moves the gap by +4 meV at 0 K and +19 meV at 300 K, with a slope of +0.060 meV/K.", "Halving that mesh moves the shifts at 0 and 300 K by 17 and 4 meV, and the slope by 0.10 meV/K.", "The conduction edge's shift was taken 0.04 Å⁻¹ from it, at the nearest point that the sums' meshes hold, which makes it less sure.", "In VASP's runs for the vibrations, the gap between the wave vectors of the ground state's edges is 0.97 eV before any shift."]}, "run_times": {"this_property": ["Our DFT code, r²SCAN single point (20 atoms, 36 k-points): 8 s on 16 vCPUs (Intel Xeon).", "Our DFT code, r²SCAN DFPT permittivity and Born charges with their ground state (20 atoms, 36 k-points, further k-points of its own for the field's response): 3.2 min on 16 vCPUs (Intel Xeon).", "The learned potential PET-OMAD, relaxation, and quasi-harmonic phonons in supercells (20-atom unit cell): 74 s on 16 vCPUs (AMD EPYC).", "Our DFT code, r²SCAN+rVV10 single point, 7 runs (20 atoms, 54 k-points): 11 to 25 s each on 16 vCPUs (Intel Xeon), summing to 2.2 min.", "Our DFT code, r²SCAN+rVV10 single point with band energies, 13 runs (20 atoms): from 10 s (36 k-points, bands at 5 k-points) to 35 s (36 k-points, bands at 26 k-points) on 16 vCPUs, summing to 4.1 min.", "The learned potential PET-MAD, relaxation, and quasi-harmonic phonons in supercells (20-atom unit cell): 2.0 min on 16 vCPUs (AMD EPYC)."]}}